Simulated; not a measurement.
{"material": "Mo₂B on InP(110)", "family": "metallic compounds on III–V and II–VI semiconductors", "design": {"semiconductor": "InP", "face": "(110)", "contact": "Mo2B"}, "name": "Mo₂B on InP(110)", "semiconductor": "InP", "semiconductor_face": "(110)", "contact": "Mo2B", "contact_structure": "relaxed from COD 1511240", "contact_space_group": "I4/mcm", "spin": "none, so any magnetic order is left out", "terminating_element": null, "segregated_element": null, "method": "Periodic cells of alternating semiconductor and contact, each with two interfaces and its own orientation of the contact, which takes the strain. The learned potential PET-MAD chose each cell's endings and arrangement. Our DFT code then relaxed all but the semiconductor's middle in r²SCAN (PAW, 480 eV). A barrier joins r²SCAN's Fermi level to the bulk's HSE06 band edges through the electrostatic potential in that middle, with spin–orbit coupling in the valence edge. It and the interface energy are means of the cell's two interfaces. The interface energy is against the bulk semiconductor and the strained contact, whose strain energy is the learned potential's, at the chemical potentials given, and against the pure element for any added atoms. A relaxation has settled once its forces are under 0.12 eV/Å and the next step promises under 0.03 eV, or once they are under 0.35 eV/Å and two steps have gained under 0.03 eV.", "check_against_measurements": {"summary": "This method failed its comparison with measurements on such contacts. Against 47 published barriers of cleanly laid contacts on III–V crystals, nearly all pure metals and two on an antimony-covered face, it was 0.30 eV off (root mean square), and 0.19 eV too low on average. The difference between two contacts on one crystal was 0.22 eV off, which is worse than the 0.17 eV of predicting none, though the difference between two semiconductors under one metal did beat that. These compounds, the ordered alloys and interface energies are unchecked. So these values are this method's, and aren't known to be a real contact's.", "properties": {}}, "notes": ["every interface is clean and at 0 K; the search lets the outer 3 to 4 Å of each crystal mix, which for a reactive metal can take up most or all of the contact, as that may be only 11 Å thick", "the search is short and can miss the lowest arrangement, and the barriers have no image lowering or band bending", "the k-mesh is shifted to leave out the zone's centre, so states at a band's very edge aren't sampled; a negative barrier means that the Fermi level lies in the band, and its size is rough", "VASP supplied the band edges' small steps from the k-mesh to the true extrema, and the spin–orbit shift"], "caution": "Some of these results are doubtful; see the notes after them.", "electron_barrier_eV": 0.31, "hole_barrier_eV": 1.03, "hse06_band_gap_eV": 1.34, "interface_energy_J_per_m2": 1.48, "values_are": "means over the cells", "cells_without_a_result": 0, "barrier_standard_error_eV": 0.07, "barrier_standard_error_is": "from the 0.14 eV by which such a contact's cells usually scatter", "chemical_potentials_against_the_elements_eV": {"In": -0.38, "P": -0.38, "Mo": -0.25, "B": -0.49}, "cells": [{"contact_face": "(211)", "contact_strains_percent": [2.4, -3.3], "area_angstrom2": 98.6, "formula": "B33In45Mo70P49", "electron_barrier_eV": 0.41, "hole_barrier_eV": 0.93, "interface_energy_J_per_m2": 1.64, "rough_electron_barriers_at_the_semiconductors_upper_and_lower_faces_from_the_field_in_its_middle_eV": [0.58, 0.23], "depth_of_the_deepest_atom_whose_bonding_differs_from_the_bulks_angstrom": 4.1, "k_mesh": [4, 2, 1], "largest_force_eV_per_angstrom": 0.071, "relaxation_settled": true, "thickest_mixed_layer_angstrom": 0.1, "contact_atoms": 103, "contact_atoms_over_3.6_angstrom_from_the_semiconductors": 61, "structure_from_the_learned_potential": {"lattice_angstrom": [[-4.174, 5.904, 0.0], [-12.523, -5.904, 0.0], [0.827, 0.365, 36.747]], "species": ["B", "B", "B", "Mo", "Mo", "Mo", "Mo", "Mo", "Mo", "Mo", "Mo", "Mo", "Mo", "Mo", "Mo", "B", "B", "B", "B", "B", "B", "Mo", "Mo", "Mo", "Mo", "Mo", "Mo", "Mo", "Mo", "Mo", "P", "Mo", "P", "P", "P", "In", "P", "P", "P", "P", "In", "In", "In", "In", "In", "In", "In", "P", "In", "P", "P", "P", "In", "In", "In", "In", "P", "P", "P", "P", "In", "In", "In", "In", "P", "P", "P", "P", "In", "In", "In", "In", "P", "P", "P", "P", "In", "In", "In", "In", "P", "P", "P", "P", "In", "In", "In", "In", "P", "P", "P", "P", "In", "In", "In", "In", "P", "P", "P", "P", "In", "P", "In", "In", "P", "In", "P", "P", "P", "P", "In", "In", "P", "In", "P", "In", "In", "In", "In", "In", "P", "P", "P", "P", "P", "Mo", "B", "Mo", "B", "B", "Mo", "Mo", "Mo", "Mo", "Mo", "Mo", "Mo", "Mo", "Mo", "Mo", "B", "B", "B", "B", "B", "B", "Mo", "Mo", "Mo", "Mo", "Mo", "Mo", "Mo", "Mo", "Mo", "Mo", "Mo", "Mo", "B", "B", "B", "B", "B", "B", "Mo", "Mo", "Mo", "Mo", "Mo", "Mo", "Mo", "Mo", "Mo", "Mo", "Mo", "Mo", "B", "B", "B", "B", "B", "B", "Mo", "Mo", "Mo", "Mo", "Mo", "Mo", "Mo", "Mo", "Mo", "Mo", "Mo", "Mo", "B", "B", "B"], "cartesian_positions_angstrom": [[-3.972, 0.187, -14.742], [-12.297, -3.703, -14.702], [-8.107, -1.775, -14.7], [-8.76, 2.334, -14.526], [-4.646, 4.338, -14.528], [-12.92, 0.363, -14.504], [-5.794, 1.672, -14.112], [-9.948, -0.296, -14.066], [-14.169, -2.226, -14.062], [-1.759, 1.061, -14.045], [-10.033, -2.92, -14.024], [-5.91, -0.945, -14.023], [-11.272, 2.279, -13.689], [-15.491, 0.333, -13.686], [-7.15, 4.29, -13.657], [-11.912, -1.483, -13.484], [-7.727, 0.502, -13.453], [-3.62, 2.609, -13.465], [-3.367, 4.169, -12.681], [-7.483, 2.167, -12.666], [-11.656, 0.25, -12.53], [-3.769, 0.607, -12.408], [-12.253, -3.528, -12.341], [-8.014, -1.526, -12.27], [-9.307, -4.152, -11.916], [-13.476, -0.935, -11.852], [-5.387, 2.917, -11.86], [-5.122, -2.247, -11.838], [-9.349, 0.94, -11.82], [-4.966, 5.528, -11.765], [-1.891, 1.792, -11.474], [-10.729, -1.503, -11.464], [-11.293, 2.317, -11.145], [-15.348, 0.447, -11.117], [-3.013, -1.228, -11.105], [-6.03, 0.149, -10.838], [-7.602, 2.204, -10.669], [-8.885, -0.707, -10.047], [-12.467, -1.407, -9.588], [-4.377, 4.391, -9.513], [-10.364, -3.254, -9.393], [-14.673, -2.799, -9.313], [-5.511, -2.391, -8.972], [-6.515, 3.382, -8.546], [-8.417, -0.036, -7.43], [-4.084, -0.182, -7.404], [-12.435, -0.015, -7.405], [-10.412, 1.596, -7.369], [-4.217, 5.888, -7.349], [-2.116, 1.494, -7.335], [-10.417, -4.508, -7.247], [-6.216, 1.267, -7.197], [-10.436, 2.952, -5.218], [-6.262, 2.952, -5.218], [-14.611, -2.952, -5.218], [-10.436, -2.952, -5.218], [-12.524, -1.476, -5.218], [-8.349, -1.476, -5.218], [-4.174, -1.476, -5.218], [-4.174, 4.428, -5.218], [-4.174, 0.0, -3.131], [0.0, 0.0, -3.131], [-12.524, 0.0, -3.131], [-8.349, 0.0, -3.131], [-10.436, 1.476, -3.131], [-6.262, 1.476, -3.131], [-2.087, 1.476, -3.131], [-10.436, -4.428, -3.131], [-2.087, 2.952, -1.044], [-10.436, -2.952, -1.044], [-10.436, 2.952, -1.044], [-6.262, 2.952, -1.044], [-4.174, -1.476, -1.044], [-4.174, 4.428, -1.044], [-12.524, -1.476, -1.044], [-8.349, -1.476, -1.044], [-12.524, 0.0, 1.044], [-8.349, 0.0, 1.044], [-4.174, 0.0, 1.044], [0.0, 0.0, 1.044], [-2.087, 1.476, 1.044], [-10.436, -4.428, 1.044], [-10.436, 1.476, 1.044], [-6.262, 1.476, 1.044], [-10.436, 2.952, 3.131], [-6.262, 2.952, 3.131], [-2.087, 2.952, 3.131], [-10.436, -2.952, 3.131], [-12.524, -1.476, 3.131], [-8.349, -1.476, 3.131], [-4.174, -1.476, 3.131], [-4.174, 4.428, 3.131], [-4.174, 0.0, 5.218], [-4.174, 5.904, 5.218], [-12.524, 0.0, 5.218], [-8.349, 0.0, 5.218], [-10.436, 1.476, 5.218], [-6.262, 1.476, 5.218], [-2.087, 1.476, 5.218], [-10.436, -4.428, 5.218], [-10.435, -2.847, 7.203], [-12.552, -1.467, 7.282], [-10.46, 2.911, 7.299], [-2.086, 2.946, 7.321], [-8.325, -1.424, 7.326], [-6.251, 2.928, 7.338], [-4.164, -1.504, 7.353], [-4.195, 4.438, 7.369], [-10.454, -4.451, 9.16], [-10.516, 1.361, 9.316], [-4.034, 0.1, 9.345], [-0.107, 0.098, 9.418], [-6.216, 1.427, 9.441], [-12.634, -0.16, 9.517], [-2.062, 1.731, 9.554], [-8.331, -0.105, 9.616], [-7.172, -2.574, 10.894], [-10.922, -3.424, 11.36], [-13.82, -2.193, 11.448], [-5.458, 2.193, 11.787], [-3.707, -0.65, 11.885], [-8.642, 3.168, 12.014], [-4.197, 5.323, 12.048], [-12.631, 1.264, 12.206], [-9.488, 0.191, 12.541], [-6.224, 4.376, 13.382], [-9.924, -1.569, 13.447], [-14.677, 0.363, 13.413], [-14.106, -3.562, 13.454], [-5.829, 0.405, 13.459], [-10.538, 2.332, 13.462], [-3.539, 1.047, 13.709], [-3.417, 3.701, 13.732], [-7.651, -0.942, 13.799], [-11.886, -2.824, 13.797], [-7.638, 1.768, 13.783], [-11.748, -0.22, 13.866], [-4.794, -1.498, 14.161], [-0.592, 0.475, 14.229], [-8.984, -3.464, 14.303], [-13.712, -1.396, 14.458], [-5.35, 2.529, 14.467], [-9.536, 0.602, 14.606], [-13.464, 0.354, 15.406], [-5.069, 4.306, 15.393], [-9.277, 2.342, 15.405], [-5.721, 0.545, 15.678], [-14.084, -3.393, 15.692], [-9.905, -1.424, 15.751], [-2.798, -0.129, 15.955], [-6.969, -2.096, 15.995], [-11.141, -4.076, 15.995], [-7.051, 3.143, 15.978], [-15.412, -0.816, 16.003], [-11.258, 1.166, 16.062], [-4.093, 2.476, 16.455], [-12.456, -1.459, 16.476], [-8.252, 0.513, 16.474], [-4.721, -1.298, 16.64], [-8.895, -3.256, 16.697], [-0.555, 0.672, 16.656], [-4.424, 0.413, 17.595], [-8.592, -1.543, 17.645], [-12.784, -3.516, 17.618], [-9.236, 2.574, 17.824], [-13.427, 0.599, 17.836], [-5.07, 4.539, 17.813], [-6.276, 1.9, 18.233], [-10.446, -0.07, 18.266], [-14.632, -2.038, 18.244], [-6.384, -0.716, 18.253], [-10.577, -2.689, 18.258], [-2.231, 1.246, 18.238], [-3.446, -1.391, 18.652], [-7.617, -3.363, 18.678], [-11.807, -5.325, 18.658], [-8.232, 0.767, 18.895], [-12.414, -1.196, 18.903], [-4.067, 2.74, 18.886], [-7.962, 2.443, 19.795], [-12.143, 0.48, 19.81], [-3.8, 4.422, 19.791], [-8.567, -1.296, 20.054], [-12.753, -3.253, 20.043], [-4.402, 0.677, 20.025], [-5.6, -1.954, 20.475], [-9.788, -3.931, 20.473], [-1.448, 0.026, 20.468], [-9.92, 1.327, 20.465], [-14.103, -0.64, 20.47], [-5.757, 3.303, 20.448], [-6.957, 0.646, 20.87], [-11.119, -1.314, 20.857], [-2.795, 2.631, 20.869], [-7.565, -3.096, 21.115], [-11.756, -5.055, 21.103], [-3.402, -1.12, 21.116]]}, "structure_relaxed_in_r2scan": {"lattice_angstrom": [[-4.174, 5.904, 0.0], [-12.523, -5.904, 0.0], [0.819, 0.362, 36.755]], "species": ["B", "B", "B", "Mo", "Mo", "Mo", "Mo", "Mo", "Mo", "Mo", "Mo", "Mo", "Mo", "Mo", "Mo", "B", "B", "B", "B", "B", "B", "Mo", "Mo", "Mo", "Mo", "Mo", "Mo", "Mo", "Mo", "Mo", "P", "Mo", "P", "P", "P", "In", "P", "P", "P", "P", "In", "In", "In", "In", "In", "In", "In", "P", "In", "P", "P", "P", "In", "In", "In", "In", "P", "P", "P", "P", "In", "In", "In", "In", "P", "P", "P", "P", "In", "In", "In", "In", "P", "P", "P", "P", "In", "In", "In", "In", "P", "P", "P", "P", "In", "In", "In", "In", "P", "P", "P", "P", "In", "In", "In", "In", "P", "P", "P", "P", "In", "P", "In", "In", "P", "In", "P", "P", "P", "P", "In", "In", "P", "In", "P", "In", "In", "In", "In", "In", "P", "P", "P", "P", "P", "Mo", "B", "Mo", "B", "B", "Mo", "Mo", "Mo", "Mo", "Mo", "Mo", "Mo", "Mo", "Mo", "Mo", "B", "B", "B", "B", "B", "B", "Mo", "Mo", "Mo", "Mo", "Mo", "Mo", "Mo", "Mo", "Mo", "Mo", "Mo", "Mo", "B", "B", "B", "B", "B", "B", "Mo", "Mo", "Mo", "Mo", "Mo", "Mo", "Mo", "Mo", "Mo", "Mo", "Mo", "Mo", "B", "B", "B", "B", "B", "B", "Mo", "Mo", "Mo", "Mo", "Mo", "Mo", "Mo", "Mo", "Mo", "Mo", "Mo", "Mo", "B", "B", "B"], "cartesian_positions_angstrom": [[-3.972, 0.207, -14.755], [-12.285, -3.707, -14.712], [-8.111, -1.76, -14.699], [-8.747, 2.342, -14.514], [-4.62, 4.339, -14.521], [-12.91, 0.36, -14.505], [-5.808, 1.672, -14.098], [-9.961, -0.298, -14.08], [-14.158, -2.248, -14.054], [-1.76, 1.069, -14.081], [-10.022, -2.917, -14.056], [-5.903, -0.927, -14.053], [-11.281, 2.294, -13.704], [-15.484, 0.33, -13.706], [-7.161, 4.308, -13.666], [-11.899, -1.482, -13.492], [-7.732, 0.501, -13.46], [-3.648, 2.602, -13.458], [-3.382, 4.192, -12.649], [-7.478, 2.172, -12.652], [-11.689, 0.246, -12.546], [-3.748, 0.586, -12.427], [-12.199, -3.541, -12.372], [-8.019, -1.512, -12.271], [-9.333, -4.126, -11.895], [-13.502, -0.979, -11.874], [-5.399, 3.0, -11.896], [-5.137, -2.234, -11.842], [-9.365, 0.935, -11.874], [-4.954, 5.585, -11.734], [-1.898, 1.92, -11.53], [-10.755, -1.494, -11.455], [-11.289, 2.363, -11.152], [-15.308, 0.413, -11.118], [-3.01, -1.218, -11.089], [-6.027, 0.213, -10.887], [-7.674, 2.217, -10.639], [-8.868, -0.738, -10.071], [-12.456, -1.424, -9.582], [-4.417, 4.424, -9.499], [-10.384, -3.257, -9.38], [-14.709, -2.75, -9.284], [-5.688, -2.315, -8.977], [-6.565, 3.413, -8.56], [-8.394, -0.032, -7.44], [-4.107, -0.184, -7.426], [-12.418, -0.015, -7.403], [-10.396, 1.594, -7.371], [-4.223, 5.902, -7.34], [-2.128, 1.49, -7.338], [-10.409, -4.516, -7.243], [-6.211, 1.302, -7.2], [-10.436, 2.952, -5.218], [-6.262, 2.952, -5.218], [-14.611, -2.952, -5.218], [-10.436, -2.952, -5.218], [-12.524, -1.476, -5.218], [-8.349, -1.476, -5.218], [-4.174, -1.476, -5.218], [-4.174, 4.428, -5.218], [-4.174, 0.0, -3.131], [0.0, 0.0, -3.131], [-12.524, 0.0, -3.131], [-8.349, 0.0, -3.131], [-10.436, 1.476, -3.131], [-6.262, 1.476, -3.131], [-2.087, 1.476, -3.131], [-10.436, -4.428, -3.131], [-2.087, 2.952, -1.044], [-10.436, -2.952, -1.044], [-10.436, 2.952, -1.044], [-6.262, 2.952, -1.044], [-4.174, -1.476, -1.044], [-4.174, 4.428, -1.044], [-12.524, -1.476, -1.044], [-8.349, -1.476, -1.044], [-12.524, 0.0, 1.044], [-8.349, 0.0, 1.044], [-4.174, 0.0, 1.044], [0.0, 0.0, 1.044], [-2.087, 1.476, 1.044], [-10.436, -4.428, 1.044], [-10.436, 1.476, 1.044], [-6.262, 1.476, 1.044], [-10.436, 2.952, 3.131], [-6.262, 2.952, 3.131], [-2.087, 2.952, 3.131], [-10.436, -2.952, 3.131], [-12.524, -1.476, 3.131], [-8.349, -1.476, 3.131], [-4.174, -1.476, 3.131], [-4.174, 4.428, 3.131], [-4.174, 0.0, 5.218], [-4.174, 5.904, 5.218], [-12.524, 0.0, 5.218], [-8.349, 0.0, 5.218], [-10.436, 1.476, 5.218], [-6.262, 1.476, 5.218], [-2.087, 1.476, 5.218], [-10.436, -4.428, 5.218], [-10.426, -2.844, 7.203], [-12.542, -1.461, 7.268], [-10.456, 2.88, 7.325], [-2.065, 2.946, 7.317], [-8.307, -1.438, 7.306], [-6.227, 2.934, 7.338], [-4.157, -1.518, 7.345], [-4.174, 4.442, 7.363], [-10.456, -4.425, 9.175], [-10.509, 1.333, 9.36], [-4.013, 0.086, 9.329], [-0.076, 0.095, 9.422], [-6.178, 1.425, 9.438], [-12.662, -0.176, 9.514], [-2.041, 1.716, 9.544], [-8.295, -0.106, 9.579], [-7.169, -2.536, 10.912], [-10.81, -3.371, 11.404], [-13.793, -2.259, 11.378], [-5.502, 2.196, 11.774], [-3.652, -0.654, 11.882], [-8.736, 3.174, 12.014], [-4.106, 5.304, 12.027], [-12.623, 1.262, 12.177], [-9.507, 0.244, 12.553], [-6.179, 4.405, 13.406], [-9.943, -1.558, 13.43], [-14.656, 0.356, 13.417], [-14.075, -3.54, 13.447], [-5.849, 0.384, 13.477], [-10.566, 2.368, 13.513], [-3.576, 1.038, 13.747], [-3.415, 3.681, 13.777], [-7.662, -0.962, 13.791], [-11.899, -2.817, 13.81], [-7.639, 1.78, 13.776], [-11.773, -0.196, 13.893], [-4.785, -1.463, 14.149], [-0.571, 0.465, 14.225], [-9.02, -3.451, 14.314], [-13.731, -1.377, 14.485], [-5.34, 2.595, 14.515], [-9.537, 0.642, 14.6], [-13.47, 0.368, 15.432], [-5.062, 4.31, 15.439], [-9.278, 2.372, 15.428], [-5.74, 0.56, 15.696], [-14.08, -3.408, 15.692], [-9.9, -1.421, 15.734], [-2.796, -0.13, 15.979], [-6.976, -2.082, 16.024], [-11.17, -4.08, 16.01], [-7.051, 3.169, 15.979], [-15.405, -0.802, 16.029], [-11.246, 1.193, 16.081], [-4.125, 2.472, 16.47], [-12.49, -1.473, 16.476], [-8.295, 0.52, 16.48], [-4.74, -1.29, 16.631], [-8.902, -3.257, 16.696], [-0.565, 0.659, 16.658], [-4.44, 0.422, 17.604], [-8.602, -1.531, 17.65], [-12.789, -3.503, 17.635], [-9.219, 2.583, 17.823], [-13.41, 0.594, 17.828], [-5.059, 4.539, 17.818], [-6.299, 1.907, 18.262], [-10.476, -0.084, 18.286], [-14.647, -2.047, 18.27], [-6.387, -0.708, 18.249], [-10.574, -2.695, 18.239], [-2.231, 1.243, 18.24], [-3.468, -1.385, 18.658], [-7.635, -3.357, 18.687], [-11.82, -5.323, 18.672], [-8.245, 0.753, 18.89], [-12.424, -1.225, 18.898], [-4.068, 2.722, 18.887], [-7.975, 2.459, 19.819], [-12.164, 0.498, 19.827], [-3.803, 4.432, 19.812], [-8.556, -1.298, 20.044], [-12.746, -3.268, 20.046], [-4.403, 0.678, 20.012], [-5.607, -1.963, 20.489], [-9.794, -3.926, 20.488], [-1.447, 0.013, 20.483], [-9.928, 1.324, 20.43], [-14.093, -0.65, 20.453], [-5.754, 3.293, 20.42], [-6.994, 0.65, 20.891], [-11.155, -1.312, 20.87], [-2.826, 2.63, 20.886], [-7.571, -3.114, 21.101], [-11.754, -5.073, 21.098], [-3.407, -1.126, 21.102]]}}, {"contact_face": "(001)", "contact_strains_percent": [6.6, 0.5], "area_angstrom2": 98.6, "formula": "B27In52Mo61P54", "electron_barrier_eV": 0.16, "hole_barrier_eV": 1.18, "interface_energy_J_per_m2": 1.35, "k_mesh": [4, 2, 1], "largest_force_eV_per_angstrom": 0.033, "relaxation_settled": true, "thickest_mixed_layer_angstrom": 0.8, "contact_atoms": 88, "contact_atoms_over_3.6_angstrom_from_the_semiconductors": 50, "structure_from_the_learned_potential": {"lattice_angstrom": [[0.0, 5.904, 0.0], [-16.698, 0.0, 0.0], [-8.236, -0.134, 38.709]], "species": ["Mo", "Mo", "Mo", "Mo", "Mo", "Mo", "Mo", "Mo", "Mo", "Mo", "Mo", "Mo", "B", "B", "B", "B", "B", "B", "Mo", "Mo", "Mo", "Mo", "Mo", "Mo", "Mo", "Mo", "Mo", "Mo", "Mo", "Mo", "B", "P", "P", "P", "P", "P", "In", "In", "In", "In", "In", "In", "In", "P", "In", "P", "P", "P", "P", "In", "P", "P", "P", "In", "In", "In", "In", "In", "P", "P", "In", "In", "P", "P", "In", "In", "In", "In", "P", "P", "P", "P", "In", "In", "In", "In", "P", "P", "P", "P", "In", "In", "In", "In", "P", "P", "P", "P", "In", "In", "In", "In", "P", "P", "P", "P", "In", "In", "In", "In", "P", "P", "P", "P", "In", "In", "In", "In", "P", "P", "P", "P", "In", "In", "In", "P", "In", "P", "P", "P", "P", "P", "P", "In", "In", "In", "P", "In", "In", "In", "In", "Mo", "In", "P", "P", "P", "P", "P", "B", "B", "Mo", "Mo", "Mo", "Mo", "Mo", "Mo", "Mo", "Mo", "Mo", "Mo", "Mo", "Mo", "B", "B", "B", "B", "B", "B", "Mo", "Mo", "Mo", "Mo", "Mo", "Mo", "Mo", "Mo", "Mo", "Mo", "Mo", "Mo", "B", "B", "B", "B", "B", "B", "Mo", "Mo", "Mo", "Mo", "Mo", "Mo", "Mo", "Mo", "Mo", "Mo", "Mo", "Mo", "B", "B", "B", "B", "B", "B"], "cartesian_positions_angstrom": [[-11.184, 0.355, -18.048], [-2.877, 1.308, -18.042], [-6.563, 3.258, -18.044], [-14.988, 4.21, -18.008], [-9.395, 4.194, -18.013], [-8.462, 1.301, -18.005], [-5.627, 0.367, -18.004], [-3.833, 4.226, -18.003], [-1.0, 3.256, -17.998], [-0.074, 0.363, -17.976], [-14.04, 1.317, -17.973], [-12.126, 3.269, -17.964], [-7.502, 5.221, -17.076], [-13.077, 5.238, -17.052], [-1.938, 5.218, -16.948], [-4.763, 2.322, -16.864], [-10.277, 2.29, -16.798], [-15.864, 2.235, -16.726], [-9.341, 0.275, -15.792], [-6.591, 1.238, -15.754], [-13.978, 3.394, -15.727], [-1.044, 1.212, -15.724], [-12.08, 1.2, -15.725], [-2.973, 3.315, -15.722], [-8.414, 3.422, -15.723], [-3.744, 0.431, -15.708], [-14.872, 0.23, -15.685], [-11.29, 4.247, -15.664], [-5.737, 4.257, -15.634], [-0.132, 4.105, -15.622], [-4.782, 2.236, -15.07], [-13.042, 5.368, -14.268], [-7.612, 5.371, -14.265], [-0.007, 5.852, -13.978], [-12.435, 2.797, -13.953], [-3.926, 4.742, -13.926], [-9.912, 2.304, -13.703], [-15.374, 2.41, -13.602], [-6.716, 2.774, -13.4], [-1.678, 2.883, -13.374], [-12.611, 5.884, -11.706], [-4.107, 5.908, -11.608], [-8.187, 5.739, -11.6], [-10.349, 1.227, -11.455], [-0.036, 0.028, -11.352], [-14.668, 1.496, -11.327], [-6.2, 1.461, -11.329], [-2.097, 1.542, -11.285], [-12.486, 4.432, -9.533], [-10.434, 2.874, -9.479], [-8.328, 4.348, -9.454], [-4.186, 4.497, -9.428], [-0.012, 4.401, -9.342], [-14.574, 2.999, -9.316], [-6.219, 2.959, -9.28], [-2.138, 3.012, -9.241], [-12.49, 5.862, -7.358], [-8.376, 5.87, -7.344], [-10.435, 1.476, -7.333], [-14.57, 1.462, -7.292], [-4.183, 5.909, -7.286], [-16.675, 0.025, -7.28], [-6.274, 1.441, -7.268], [-2.092, 1.455, -7.259], [-10.436, 2.952, -5.218], [-6.262, 2.952, -5.218], [-2.087, 2.952, -5.218], [-14.611, 2.952, -5.218], [-12.524, 4.428, -5.218], [-8.349, 4.428, -5.218], [-4.174, 4.428, -5.218], [0.0, 4.428, -5.218], [-8.349, 0.0, -3.131], [-4.174, 0.0, -3.131], [0.0, 0.0, -3.131], [-12.524, 0.0, -3.131], [-10.436, 1.476, -3.131], [-6.262, 1.476, -3.131], [-2.087, 1.476, -3.131], [-14.611, 1.476, -3.131], [-6.262, 2.952, -1.044], [-2.087, 2.952, -1.044], [-14.611, 2.952, -1.044], [-10.436, 2.952, -1.044], [-8.349, 4.428, -1.044], [-4.174, 4.428, -1.044], [0.0, 4.428, -1.044], [-12.524, 4.428, -1.044], [-4.174, 0.0, 1.044], [0.0, 0.0, 1.044], [-12.524, 0.0, 1.044], [-8.349, 0.0, 1.044], [-6.262, 1.476, 1.044], [-2.087, 1.476, 1.044], [-14.611, 1.476, 1.044], [-10.436, 1.476, 1.044], [-2.087, 2.952, 3.131], [-14.611, 2.952, 3.131], [-10.436, 2.952, 3.131], [-6.262, 2.952, 3.131], [-4.174, 4.428, 3.131], [0.0, 4.428, 3.131], [-12.524, 4.428, 3.131], [-8.349, 4.428, 3.131], [0.0, 0.0, 5.218], [-12.524, 0.0, 5.218], [-8.349, 0.0, 5.218], [-4.174, 0.0, 5.218], [-2.087, 1.476, 5.218], [-14.611, 1.476, 5.218], [-10.436, 1.476, 5.218], [-6.262, 1.476, 5.218], [-10.499, 2.972, 7.248], [-6.304, 2.982, 7.257], [-14.59, 2.956, 7.288], [-4.187, 4.408, 7.287], [-2.081, 2.946, 7.308], [-8.398, 4.41, 7.314], [-16.68, 4.426, 7.332], [-12.534, 4.48, 7.391], [-6.299, 1.461, 9.262], [-10.423, 1.504, 9.31], [-14.497, 1.383, 9.319], [-4.211, 5.859, 9.372], [-8.368, 5.891, 9.374], [-16.617, 5.835, 9.497], [-1.782, 1.682, 9.54], [-12.408, 5.817, 9.626], [-1.278, 3.78, 11.134], [-9.881, 2.8, 11.408], [-14.966, 2.631, 11.442], [-2.633, 0.446, 11.53], [-6.872, 2.297, 11.619], [-12.161, 4.632, 11.957], [-3.778, 2.522, 12.026], [-8.238, 5.76, 12.017], [-4.617, 5.295, 12.404], [-15.724, 5.254, 12.419], [-1.872, 2.08, 12.991], [-12.988, 2.106, 13.125], [-8.365, 4.003, 13.665], [-2.809, 4.113, 13.695], [-13.915, 4.119, 13.709], [0.017, 3.204, 13.724], [-5.477, 3.236, 13.744], [-11.97, 0.294, 13.758], [-0.891, 0.206, 13.768], [-6.438, 0.143, 13.769], [-11.187, 3.19, 13.764], [-9.271, 1.097, 13.782], [-14.803, 1.142, 13.829], [-3.725, 1.102, 13.966], [-7.392, 2.121, 14.766], [-1.815, 2.155, 14.822], [-12.97, 2.186, 14.928], [-10.161, 5.092, 14.988], [-15.741, 5.082, 15.108], [-4.615, 5.083, 15.142], [-0.934, 4.045, 16.032], [-6.516, 4.059, 16.045], [-8.307, 0.232, 16.04], [-9.223, 3.126, 16.044], [-12.054, 4.091, 16.052], [-0.003, 1.175, 16.07], [-13.861, 0.224, 16.066], [-3.656, 3.129, 16.078], [-5.588, 1.181, 16.087], [-14.805, 3.124, 16.075], [-11.103, 1.176, 16.099], [-2.708, 0.199, 16.141], [-10.169, 5.093, 17.03], [-4.636, 5.093, 17.064], [-15.755, 5.099, 17.044], [-12.957, 2.155, 17.363], [-7.413, 2.147, 17.38], [-1.835, 2.147, 17.399], [-6.445, 0.171, 18.401], [-0.875, 0.16, 18.385], [-12.001, 0.164, 18.379], [-5.528, 3.194, 18.387], [-16.648, 3.188, 18.371], [-11.078, 3.201, 18.379], [-9.283, 1.09, 18.384], [-3.73, 1.12, 18.398], [-14.841, 1.113, 18.379], [-8.36, 4.123, 18.383], [-2.805, 4.115, 18.396], [-13.927, 4.131, 18.374], [-7.411, 2.143, 19.41], [-1.833, 2.146, 19.405], [-12.956, 2.154, 19.381], [-10.174, 5.092, 19.734], [-4.627, 5.096, 19.732], [-15.746, 5.101, 19.707]]}, "structure_relaxed_in_r2scan": {"lattice_angstrom": [[0.0, 5.904, 0.0], [-16.698, 0.0, 0.0], [-8.24, -0.128, 38.706]], "species": ["Mo", "Mo", "Mo", "Mo", "Mo", "Mo", "Mo", "Mo", "Mo", "Mo", "Mo", "Mo", "B", "B", "B", "B", "B", "B", "Mo", "Mo", "Mo", "Mo", "Mo", "Mo", "Mo", "Mo", "Mo", "Mo", "Mo", "Mo", "B", "P", "P", "P", "P", "P", "In", "In", "In", "In", "In", "In", "In", "P", "In", "P", "P", "P", "P", "In", "P", "P", "P", "In", "In", "In", "In", "In", "P", "P", "In", "In", "P", "P", "In", "In", "In", "In", "P", "P", "P", "P", "In", "In", "In", "In", "P", "P", "P", "P", "In", "In", "In", "In", "P", "P", "P", "P", "In", "In", "In", "In", "P", "P", "P", "P", "In", "In", "In", "In", "P", "P", "P", "P", "In", "In", "In", "In", "P", "P", "P", "P", "In", "In", "In", "P", "In", "P", "P", "P", "P", "P", "P", "In", "In", "In", "P", "In", "In", "In", "In", "Mo", "In", "P", "P", "P", "P", "P", "B", "B", "Mo", "Mo", "Mo", "Mo", "Mo", "Mo", "Mo", "Mo", "Mo", "Mo", "Mo", "Mo", "B", "B", "B", "B", "B", "B", "Mo", "Mo", "Mo", "Mo", "Mo", "Mo", "Mo", "Mo", "Mo", "Mo", "Mo", "Mo", "B", "B", "B", "B", "B", "B", "Mo", "Mo", "Mo", "Mo", "Mo", "Mo", "Mo", "Mo", "Mo", "Mo", "Mo", "Mo", "B", "B", "B", "B", "B", "B"], "cartesian_positions_angstrom": [[-11.218, 0.379, -18.032], [-2.892, 1.292, -18.039], [-6.542, 3.272, -18.028], [-14.966, 4.203, -18.002], [-9.372, 4.184, -18.045], [-8.463, 1.305, -18.007], [-5.642, 0.371, -17.992], [-3.8, 4.232, -18.009], [-1.006, 3.277, -18.004], [-0.1, 0.351, -17.971], [-14.044, 1.306, -17.959], [-12.095, 3.276, -17.965], [-7.508, 5.228, -17.054], [-13.061, 5.238, -17.021], [-1.93, 5.214, -16.888], [-4.777, 2.357, -16.847], [-10.265, 2.303, -16.853], [-15.849, 2.208, -16.759], [-9.352, 0.31, -15.795], [-6.544, 1.204, -15.752], [-14.033, 3.382, -15.761], [-0.992, 1.213, -15.716], [-12.032, 1.178, -15.692], [-2.993, 3.331, -15.737], [-8.469, 3.465, -15.728], [-3.728, 0.463, -15.705], [-14.85, 0.215, -15.67], [-11.25, 4.258, -15.686], [-5.775, 4.279, -15.617], [-0.125, 4.049, -15.627], [-4.774, 2.256, -15.029], [-13.034, 5.334, -14.224], [-7.638, 5.38, -14.219], [-0.019, 5.768, -13.959], [-12.443, 2.87, -13.959], [-3.916, 4.771, -13.935], [-9.933, 2.291, -13.705], [-15.413, 2.354, -13.65], [-6.723, 2.771, -13.427], [-1.73, 2.79, -13.398], [-12.63, 5.886, -11.686], [-4.141, 5.922, -11.609], [-8.206, 5.749, -11.603], [-10.367, 1.23, -11.46], [-0.04, 0.04, -11.337], [-14.684, 1.511, -11.37], [-6.235, 1.48, -11.353], [-2.113, 1.525, -11.281], [-12.498, 4.427, -9.519], [-10.436, 2.871, -9.485], [-8.338, 4.355, -9.45], [-4.196, 4.496, -9.43], [-0.022, 4.395, -9.34], [-14.589, 2.992, -9.338], [-6.227, 2.964, -9.296], [-2.148, 3.008, -9.251], [-12.495, 5.862, -7.363], [-8.38, 5.874, -7.353], [-10.441, 1.481, -7.326], [-14.578, 1.465, -7.295], [-4.189, 5.908, -7.299], [-16.681, 0.023, -7.293], [-6.28, 1.448, -7.27], [-2.098, 1.458, -7.254], [-10.436, 2.952, -5.218], [-6.262, 2.952, -5.218], [-2.087, 2.952, -5.218], [-14.611, 2.952, -5.218], [-12.524, 4.428, -5.218], [-8.349, 4.428, -5.218], [-4.174, 4.428, -5.218], [0.0, 4.428, -5.218], [-8.349, 0.0, -3.131], [-4.174, 0.0, -3.131], [0.0, 0.0, -3.131], [-12.524, 0.0, -3.131], [-10.436, 1.476, -3.131], [-6.262, 1.476, -3.131], [-2.087, 1.476, -3.131], [-14.611, 1.476, -3.131], [-6.262, 2.952, -1.044], [-2.087, 2.952, -1.044], [-14.611, 2.952, -1.044], [-10.436, 2.952, -1.044], [-8.349, 4.428, -1.044], [-4.174, 4.428, -1.044], [0.0, 4.428, -1.044], [-12.524, 4.428, -1.044], [-4.174, 0.0, 1.044], [0.0, 0.0, 1.044], [-12.524, 0.0, 1.044], [-8.349, 0.0, 1.044], [-6.262, 1.476, 1.044], [-2.087, 1.476, 1.044], [-14.611, 1.476, 1.044], [-10.436, 1.476, 1.044], [-2.087, 2.952, 3.131], [-14.611, 2.952, 3.131], [-10.436, 2.952, 3.131], [-6.262, 2.952, 3.131], [-4.174, 4.428, 3.131], [0.0, 4.428, 3.131], [-12.524, 4.428, 3.131], [-8.349, 4.428, 3.131], [0.0, 0.0, 5.218], [-12.524, 0.0, 5.218], [-8.349, 0.0, 5.218], [-4.174, 0.0, 5.218], [-2.087, 1.476, 5.218], [-14.611, 1.476, 5.218], [-10.436, 1.476, 5.218], [-6.262, 1.476, 5.218], [-10.494, 2.979, 7.255], [-6.28, 2.968, 7.281], [-14.595, 2.972, 7.294], [-4.176, 4.414, 7.28], [-2.068, 2.958, 7.303], [-8.379, 4.396, 7.301], [-16.682, 4.447, 7.339], [-12.532, 4.485, 7.38], [-6.256, 1.457, 9.304], [-10.409, 1.489, 9.295], [-14.514, 1.425, 9.335], [-4.142, 5.853, 9.378], [-8.333, 5.916, 9.332], [-16.633, 5.866, 9.523], [-1.809, 1.687, 9.504], [-12.429, 5.844, 9.617], [-1.365, 3.768, 11.044], [-9.92, 2.693, 11.433], [-15.014, 2.654, 11.444], [-2.604, 0.432, 11.565], [-6.878, 2.26, 11.641], [-12.151, 4.646, 11.962], [-3.792, 2.524, 12.03], [-8.266, 5.667, 11.982], [-4.584, 5.299, 12.408], [-15.708, 5.264, 12.275], [-1.881, 2.065, 12.956], [-12.992, 2.13, 13.055], [-8.348, 3.933, 13.662], [-2.791, 4.102, 13.711], [-13.949, 4.134, 13.699], [-0.013, 3.274, 13.7], [-5.503, 3.219, 13.766], [-11.959, 0.342, 13.743], [-0.847, 0.204, 13.736], [-6.437, 0.111, 13.748], [-11.204, 3.198, 13.775], [-9.223, 1.081, 13.772], [-14.784, 1.111, 13.788], [-3.709, 1.095, 13.967], [-7.388, 2.093, 14.801], [-1.792, 2.144, 14.807], [-12.988, 2.215, 14.895], [-10.158, 5.081, 14.942], [-15.738, 5.099, 15.059], [-4.619, 5.085, 15.133], [-0.911, 4.052, 16.036], [-6.499, 4.052, 16.051], [-8.334, 0.222, 16.038], [-9.228, 3.137, 16.052], [-12.036, 4.098, 16.053], [-0.008, 1.195, 16.055], [-13.881, 0.233, 16.039], [-3.633, 3.157, 16.073], [-5.609, 1.157, 16.073], [-14.78, 3.135, 16.058], [-11.133, 1.16, 16.088], [-2.727, 0.233, 16.139], [-10.172, 5.09, 17.074], [-4.639, 5.097, 17.091], [-15.753, 5.123, 17.069], [-12.952, 2.162, 17.35], [-7.416, 2.147, 17.335], [-1.828, 2.157, 17.374], [-6.433, 0.18, 18.413], [-0.874, 0.168, 18.378], [-11.984, 0.19, 18.377], [-5.555, 3.17, 18.39], [-16.665, 3.203, 18.362], [-11.079, 3.198, 18.374], [-9.254, 1.084, 18.384], [-3.704, 1.106, 18.393], [-14.814, 1.128, 18.374], [-8.363, 4.108, 18.378], [-2.825, 4.1, 18.4], [-13.934, 4.131, 18.362], [-7.422, 2.15, 19.459], [-1.826, 2.143, 19.423], [-12.952, 2.168, 19.39], [-10.177, 5.096, 19.67], [-4.633, 5.094, 19.702], [-15.739, 5.117, 19.658]]}}, {"contact_face": "(110)", "contact_strains_percent": [5.2, 0.8], "area_angstrom2": 98.6, "formula": "B30In56Mo71P59", "electron_barrier_eV": 0.25, "hole_barrier_eV": 1.09, "interface_energy_J_per_m2": 1.43, "rough_electron_barriers_at_the_semiconductors_upper_and_lower_faces_from_the_field_in_its_middle_eV": [0.39, 0.11], "k_mesh": [4, 2, 1], "largest_force_eV_per_angstrom": 0.049, "relaxation_settled": true, "thickest_mixed_layer_angstrom": 0.9, "contact_atoms": 101, "contact_atoms_over_3.6_angstrom_from_the_semiconductors": 64, "structure_from_the_learned_potential": {"lattice_angstrom": [[-8.349, 0.0, 0.0], [-4.174, -11.807, 0.0], [3.943, 4.068, 42.815]], "species": ["Mo", "Mo", "Mo", "Mo", "Mo", "B", "B", "B", "B", "B", "B", "B", "B", "B", "B", "Mo", "Mo", "Mo", "Mo", "Mo", "Mo", "Mo", "Mo", "Mo", "Mo", "Mo", "Mo", "Mo", "Mo", "Mo", "P", "In", "In", "P", "In", "P", "Mo", "P", "P", "In", "In", "P", "P", "In", "P", "In", "In", "P", "P", "In", "In", "P", "P", "In", "P", "In", "P", "In", "P", "P", "In", "In", "In", "P", "In", "In", "In", "In", "P", "P", "P", "P", "In", "In", "In", "In", "P", "P", "P", "P", "In", "In", "In", "In", "P", "P", "P", "P", "In", "In", "In", "In", "P", "P", "P", "P", "In", "In", "In", "In", "P", "P", "P", "P", "In", "In", "In", "In", "P", "P", "P", "P", "P", "In", "In", "P", "In", "P", "In", "P", "In", "P", "P", "In", "P", "In", "In", "P", "P", "In", "In", "P", "In", "P", "In", "P", "In", "In", "P", "P", "In", "P", "In", "P", "P", "P", "Mo", "Mo", "Mo", "Mo", "Mo", "Mo", "Mo", "Mo", "Mo", "Mo", "Mo", "Mo", "Mo", "Mo", "Mo", "B", "B", "B", "B", "B", "B", "B", "B", "B", "B", "Mo", "Mo", "Mo", "Mo", "Mo", "Mo", "Mo", "Mo", "Mo", "Mo", "Mo", "Mo", "Mo", "Mo", "Mo", "Mo", "Mo", "Mo", "Mo", "Mo", "B", "B", "B", "B", "B", "B", "B", "B", "B", "B", "Mo", "Mo", "Mo", "Mo", "Mo", "Mo", "Mo", "Mo", "Mo", "Mo", "Mo", "Mo", "Mo", "Mo", "Mo"], "cartesian_positions_angstrom": [[-8.11, -11.015, -18.194], [-3.968, -8.621, -18.173], [-3.934, -3.891, -18.118], [-8.031, -6.272, -18.108], [-8.06, -1.546, -18.12], [-9.976, -7.609, -17.6], [-8.349, -8.577, -17.558], [-8.32, -3.856, -17.542], [-1.65, -2.905, -17.54], [-4.167, -6.229, -17.521], [-5.861, -0.562, -17.532], [-4.199, -10.93, -17.518], [-5.844, -9.993, -17.512], [-5.824, -5.275, -17.473], [-4.18, -1.512, -17.496], [-1.853, -5.174, -16.946], [-1.946, -0.542, -16.99], [-10.277, -9.944, -16.975], [-6.07, -2.882, -16.828], [-6.094, -7.588, -16.741], [-3.177, -7.581, -15.859], [-7.522, -9.898, -15.803], [-7.402, -5.091, -15.705], [-7.41, -0.282, -15.713], [-3.186, -2.75, -15.715], [-8.876, -7.536, -15.582], [-8.785, -2.766, -15.576], [-4.557, -5.243, -15.559], [-4.702, -0.408, -15.571], [-4.67, -9.736, -15.571], [-2.144, -5.683, -14.657], [-1.907, -0.053, -14.222], [-10.149, -9.824, -14.161], [-4.852, -7.398, -14.144], [-6.117, -3.368, -13.798], [-7.639, -6.593, -13.763], [-6.706, -8.791, -13.743], [-7.96, -1.432, -13.612], [-4.112, -1.609, -13.536], [-1.901, -3.355, -13.25], [-4.26, -6.094, -11.732], [-6.339, -10.189, -11.656], [-10.418, -10.321, -11.606], [-4.203, -11.734, -11.451], [-6.158, -4.371, -11.419], [-4.168, -0.006, -11.41], [-8.239, -5.836, -11.376], [-2.128, -4.63, -11.168], [-4.182, -7.409, -9.487], [-10.431, -8.843, -9.466], [-6.251, -8.887, -9.422], [-8.32, -7.412, -9.391], [-8.355, -1.459, -9.397], [-6.226, -2.903, -9.362], [-4.144, -1.443, -9.322], [-2.089, -2.942, -9.267], [-10.438, -10.306, -7.347], [-4.184, -5.941, -7.347], [-6.244, -10.328, -7.315], [-6.255, -4.43, -7.314], [-8.336, -5.916, -7.303], [-8.338, 0.01, -7.292], [-8.348, -11.76, -7.258], [-2.089, -4.47, -7.251], [-6.262, -2.952, -5.218], [-2.087, -2.952, -5.218], [-6.262, -8.855, -5.218], [-10.436, -8.855, -5.218], [-8.349, -7.38, -5.218], [-4.174, -7.38, -5.218], [-4.174, -1.476, -5.218], [-8.349, -1.476, -5.218], [-4.174, 0.0, -3.131], [0.0, 0.0, -3.131], [-4.174, -5.904, -3.131], [-8.349, -5.904, -3.131], [-6.262, -4.428, -3.131], [-2.087, -4.428, -3.131], [-6.262, -10.331, -3.131], [-10.436, -10.331, -3.131], [-6.262, -8.855, -1.044], [-10.436, -8.855, -1.044], [-2.087, -2.952, -1.044], [-6.262, -2.952, -1.044], [-4.174, -1.476, -1.044], [-8.349, -1.476, -1.044], [-4.174, -7.38, -1.044], [-8.349, -7.38, -1.044], [-4.174, -5.904, 1.044], [-8.349, -5.904, 1.044], [0.0, 0.0, 1.044], [-4.174, 0.0, 1.044], [-6.262, -10.331, 1.044], [-10.436, -10.331, 1.044], [-2.087, -4.428, 1.044], [-6.262, -4.428, 1.044], [-2.087, -2.952, 3.131], [-6.262, -2.952, 3.131], [-10.436, -8.855, 3.131], [-6.262, -8.855, 3.131], [-4.174, -7.38, 3.131], [-8.349, -7.38, 3.131], [-8.349, -1.476, 3.131], [-4.174, -1.476, 3.131], [0.0, 0.0, 5.218], [-4.174, 0.0, 5.218], [-8.349, -5.904, 5.218], [-4.174, -5.904, 5.218], [-2.087, -4.428, 5.218], [-6.262, -4.428, 5.218], [-10.436, -10.331, 5.218], [-6.262, -10.331, 5.218], [-4.199, -1.515, 7.237], [-2.095, -2.948, 7.284], [-6.237, -8.843, 7.3], [-8.335, -7.394, 7.295], [-10.448, -8.843, 7.298], [-8.362, -1.474, 7.332], [-6.292, -2.992, 7.357], [-4.172, -7.356, 7.341], [-8.316, -11.741, 9.199], [-2.103, -4.449, 9.33], [-10.465, -10.37, 9.356], [-8.378, -5.931, 9.388], [-6.255, -10.265, 9.426], [-0.037, -0.036, 9.462], [-4.19, -5.905, 9.462], [-6.272, -4.436, 9.52], [-3.939, -1.433, 11.21], [-6.044, -2.835, 11.549], [-10.51, -8.912, 11.448], [-8.272, -1.58, 11.523], [-1.965, -3.132, 11.541], [-8.534, -7.29, 11.543], [-6.404, -8.798, 11.567], [-4.241, -7.401, 11.623], [-8.305, -11.569, 13.083], [-9.724, -5.501, 13.132], [-10.653, -10.513, 13.572], [-5.993, -10.378, 13.655], [-8.361, -0.452, 13.868], [-5.17, -3.087, 14.142], [-4.237, -6.923, 14.195], [-8.659, -8.549, 14.607], [-3.235, -2.13, 14.489], [-7.852, -4.512, 14.691], [-6.956, -11.772, 15.568], [-11.101, -9.26, 15.605], [-2.89, -4.593, 15.647], [-7.035, -7.003, 15.666], [-6.937, -2.321, 15.701], [-9.717, -11.676, 15.69], [-5.534, -9.263, 15.756], [-5.604, -4.739, 15.836], [-1.278, -2.32, 15.844], [-9.848, -6.864, 15.846], [-8.422, -9.437, 16.872], [-4.222, -11.82, 16.893], [-4.228, -2.308, 16.851], [-4.244, -7.064, 16.993], [-8.425, -4.7, 17.022], [-10.61, -10.443, 17.506], [-8.186, -11.795, 17.522], [-3.982, -9.466, 17.54], [-2.261, -0.998, 17.55], [-6.503, -8.078, 17.569], [-4.037, -4.698, 17.595], [-8.2, -7.084, 17.595], [-6.4, -3.373, 17.608], [-2.338, -5.643, 17.606], [-8.16, -2.361, 17.638], [-6.228, -10.487, 18.129], [-6.218, -1.021, 18.153], [-10.407, -8.128, 18.2], [-2.106, -3.366, 18.205], [-6.258, -5.769, 18.247], [-9.078, -10.579, 19.477], [-4.907, -8.219, 19.459], [-9.113, -5.855, 19.523], [-4.908, -3.479, 19.513], [-0.717, -1.107, 19.487], [-3.502, -1.108, 19.481], [-11.839, -10.56, 19.483], [-7.691, -8.213, 19.514], [-3.523, -5.826, 19.528], [-7.675, -3.472, 19.533], [-6.256, -10.502, 20.798], [-10.436, -8.14, 20.83], [-6.262, -5.782, 20.842], [-2.085, -3.396, 20.835], [-6.252, -1.044, 20.82], [-10.582, -10.454, 21.422], [-6.404, -8.103, 21.434], [-2.265, -5.71, 21.457], [-6.405, -3.359, 21.441], [-2.246, -0.993, 21.439], [-4.054, -9.425, 21.419], [-8.23, -7.067, 21.437], [-4.024, -4.695, 21.457], [-8.237, -2.316, 21.442], [-8.188, -11.787, 21.434], [-4.226, -11.757, 22.042], [-8.392, -9.415, 22.049], [-4.23, -7.054, 22.038], [-8.411, -4.681, 22.032], [-4.212, -2.306, 22.053], [-11.162, -9.389, 23.435], [-7.008, -7.012, 23.44], [-2.816, -4.649, 23.478], [-6.983, -2.285, 23.421], [-6.971, -11.725, 23.463], [-9.728, -11.693, 23.27], [-5.57, -9.349, 23.29], [-9.748, -6.978, 23.285], [-5.578, -4.612, 23.264], [-1.395, -2.251, 23.324]]}, "structure_relaxed_in_r2scan": {"lattice_angstrom": [[-8.349, 0.0, 0.0], [-4.174, -11.807, 0.0], [3.983, 4.058, 42.805]], "species": ["Mo", "Mo", "Mo", "Mo", "Mo", "B", "B", "B", "B", "B", "B", "B", "B", "B", "B", "Mo", "Mo", "Mo", "Mo", "Mo", "Mo", "Mo", "Mo", "Mo", "Mo", "Mo", "Mo", "Mo", "Mo", "Mo", "P", "In", "In", "P", "In", "P", "Mo", "P", "P", "In", "In", "P", "P", "In", "P", "In", "In", "P", "P", "In", "In", "P", "P", "In", "P", "In", "P", "In", "P", "P", "In", "In", "In", "P", "In", "In", "In", "In", "P", "P", "P", "P", "In", "In", "In", "In", "P", "P", "P", "P", "In", "In", "In", "In", "P", "P", "P", "P", "In", "In", "In", "In", "P", "P", "P", "P", "In", "In", "In", "In", "P", "P", "P", "P", "In", "In", "In", "In", "P", "P", "P", "P", "P", "In", "In", "P", "In", "P", "In", "P", "In", "P", "P", "In", "P", "In", "In", "P", "P", "In", "In", "P", "In", "P", "In", "P", "In", "In", "P", "P", "In", "P", "In", "P", "P", "P", "Mo", "Mo", "Mo", "Mo", "Mo", "Mo", "Mo", "Mo", "Mo", "Mo", "Mo", "Mo", "Mo", "Mo", "Mo", "B", "B", "B", "B", "B", "B", "B", "B", "B", "B", "Mo", "Mo", "Mo", "Mo", "Mo", "Mo", "Mo", "Mo", "Mo", "Mo", "Mo", "Mo", "Mo", "Mo", "Mo", "Mo", "Mo", "Mo", "Mo", "Mo", "B", "B", "B", "B", "B", "B", "B", "B", "B", "B", "Mo", "Mo", "Mo", "Mo", "Mo", "Mo", "Mo", "Mo", "Mo", "Mo", "Mo", "Mo", "Mo", "Mo", "Mo"], "cartesian_positions_angstrom": [[-8.114, -10.963, -18.18], [-3.99, -8.617, -18.168], [-3.939, -3.875, -18.091], [-8.049, -6.256, -18.09], [-8.085, -1.518, -18.096], [-10.014, -7.587, -17.619], [-8.375, -8.56, -17.557], [-8.366, -3.839, -17.522], [-1.647, -2.898, -17.525], [-4.181, -6.232, -17.525], [-5.886, -0.549, -17.528], [-4.195, -10.912, -17.494], [-5.853, -9.976, -17.504], [-5.839, -5.263, -17.456], [-4.21, -1.467, -17.479], [-1.91, -5.188, -16.969], [-1.938, -0.496, -16.984], [-10.299, -9.913, -17.001], [-6.086, -2.848, -16.854], [-6.099, -7.557, -16.759], [-3.206, -7.588, -15.844], [-7.555, -9.902, -15.832], [-7.442, -5.074, -15.71], [-7.419, -0.257, -15.681], [-3.193, -2.664, -15.769], [-8.901, -7.533, -15.59], [-8.783, -2.69, -15.557], [-4.572, -5.262, -15.56], [-4.755, -0.358, -15.554], [-4.701, -9.697, -15.545], [-2.147, -5.711, -14.628], [-1.967, -0.022, -14.23], [-10.194, -9.806, -14.154], [-4.923, -7.337, -14.133], [-6.163, -3.342, -13.848], [-7.648, -6.613, -13.773], [-6.701, -8.801, -13.73], [-8.06, -1.33, -13.579], [-4.145, -1.594, -13.527], [-1.93, -3.373, -13.31], [-4.311, -6.026, -11.742], [-6.284, -10.25, -11.696], [-10.386, -10.314, -11.604], [-4.138, -11.738, -11.381], [-6.217, -4.321, -11.449], [-4.162, -0.027, -11.408], [-8.269, -5.831, -11.393], [-2.155, -4.61, -11.201], [-4.182, -7.397, -9.52], [-10.426, -8.839, -9.491], [-6.239, -8.887, -9.447], [-8.311, -7.412, -9.405], [-8.354, -1.48, -9.361], [-6.227, -2.916, -9.356], [-4.146, -1.455, -9.315], [-2.094, -2.956, -9.277], [-10.438, -10.29, -7.351], [-4.182, -5.952, -7.362], [-6.247, -10.322, -7.324], [-6.25, -4.439, -7.306], [-8.33, -5.923, -7.313], [-8.334, 0.018, -7.287], [-8.352, -11.758, -7.264], [-2.087, -4.478, -7.254], [-6.262, -2.952, -5.218], [-2.087, -2.952, -5.218], [-6.262, -8.855, -5.218], [-10.436, -8.855, -5.218], [-8.349, -7.38, -5.218], [-4.174, -7.38, -5.218], [-4.174, -1.476, -5.218], [-8.349, -1.476, -5.218], [-4.174, 0.0, -3.131], [0.0, 0.0, -3.131], [-4.174, -5.904, -3.131], [-8.349, -5.904, -3.131], [-6.262, -4.428, -3.131], [-2.087, -4.428, -3.131], [-6.262, -10.331, -3.131], [-10.436, -10.331, -3.131], [-6.262, -8.855, -1.044], [-10.436, -8.855, -1.044], [-2.087, -2.952, -1.044], [-6.262, -2.952, -1.044], [-4.174, -1.476, -1.044], [-8.349, -1.476, -1.044], [-4.174, -7.38, -1.044], [-8.349, -7.38, -1.044], [-4.174, -5.904, 1.044], [-8.349, -5.904, 1.044], [0.0, 0.0, 1.044], [-4.174, 0.0, 1.044], [-6.262, -10.331, 1.044], [-10.436, -10.331, 1.044], [-2.087, -4.428, 1.044], [-6.262, -4.428, 1.044], [-2.087, -2.952, 3.131], [-6.262, -2.952, 3.131], [-10.436, -8.855, 3.131], [-6.262, -8.855, 3.131], [-4.174, -7.38, 3.131], [-8.349, -7.38, 3.131], [-8.349, -1.476, 3.131], [-4.174, -1.476, 3.131], [0.0, 0.0, 5.218], [-4.174, 0.0, 5.218], [-8.349, -5.904, 5.218], [-4.174, -5.904, 5.218], [-2.087, -4.428, 5.218], [-6.262, -4.428, 5.218], [-10.436, -10.331, 5.218], [-6.262, -10.331, 5.218], [-4.206, -1.508, 7.239], [-2.1, -2.943, 7.286], [-6.244, -8.839, 7.303], [-8.346, -7.387, 7.301], [-10.456, -8.842, 7.306], [-8.368, -1.466, 7.336], [-6.298, -2.989, 7.363], [-4.18, -7.353, 7.337], [-8.328, -11.744, 9.217], [-2.129, -4.443, 9.323], [-10.473, -10.364, 9.369], [-8.406, -5.926, 9.404], [-6.266, -10.268, 9.425], [-0.046, -0.036, 9.483], [-4.202, -5.913, 9.479], [-6.289, -4.442, 9.506], [-3.975, -1.451, 11.216], [-6.094, -2.836, 11.535], [-10.513, -8.885, 11.443], [-8.328, -1.583, 11.541], [-1.996, -3.178, 11.561], [-8.522, -7.271, 11.573], [-6.383, -8.76, 11.534], [-4.233, -7.379, 11.638], [-8.385, -11.65, 13.126], [-9.676, -5.496, 13.201], [-10.69, -10.47, 13.56], [-6.08, -10.354, 13.647], [-8.374, -0.434, 13.851], [-5.19, -3.09, 14.102], [-4.23, -6.938, 14.22], [-8.518, -8.544, 14.636], [-3.224, -2.165, 14.543], [-7.862, -4.267, 14.679], [-6.916, -11.76, 15.555], [-11.17, -9.261, 15.634], [-2.861, -4.646, 15.689], [-6.944, -6.995, 15.701], [-6.847, -2.2, 15.73], [-9.716, -11.648, 15.736], [-5.532, -9.264, 15.752], [-5.585, -4.724, 15.84], [-1.213, -2.33, 15.875], [-9.844, -6.956, 15.895], [-8.382, -9.415, 16.923], [-4.213, -11.82, 16.925], [-4.153, -2.296, 16.896], [-4.232, -7.034, 17.064], [-8.388, -4.729, 17.024], [-10.603, -10.436, 17.512], [-8.142, -11.785, 17.528], [-4.008, -9.459, 17.571], [-2.231, -0.986, 17.561], [-6.453, -8.099, 17.61], [-4.014, -4.675, 17.62], [-8.179, -7.083, 17.608], [-6.34, -3.364, 17.602], [-2.295, -5.674, 17.628], [-8.111, -2.358, 17.649], [-6.22, -10.51, 18.161], [-6.187, -1.02, 18.209], [-10.396, -8.139, 18.235], [-2.051, -3.4, 18.223], [-6.254, -5.781, 18.262], [-9.068, -10.592, 19.497], [-4.888, -8.213, 19.51], [-9.084, -5.878, 19.531], [-4.88, -3.476, 19.542], [-0.699, -1.116, 19.488], [-3.45, -1.095, 19.498], [-11.827, -10.542, 19.49], [-7.661, -8.199, 19.528], [-3.495, -5.819, 19.539], [-7.622, -3.457, 19.517], [-6.24, -10.511, 20.841], [-10.414, -8.144, 20.869], [-6.221, -5.779, 20.862], [-2.045, -3.41, 20.868], [-6.217, -1.038, 20.84], [-10.601, -10.441, 21.446], [-6.412, -8.095, 21.452], [-2.253, -5.713, 21.469], [-6.409, -3.345, 21.458], [-2.238, -0.985, 21.465], [-3.992, -9.449, 21.45], [-8.175, -7.072, 21.453], [-3.974, -4.7, 21.475], [-8.173, -2.327, 21.44], [-8.144, -11.794, 21.459], [-4.208, -11.778, 22.027], [-8.38, -9.426, 22.04], [-4.211, -7.069, 22.045], [-8.375, -4.689, 22.018], [-4.202, -2.312, 22.03], [-11.156, -9.404, 23.476], [-6.986, -7.016, 23.454], [-2.794, -4.652, 23.488], [-6.972, -2.275, 23.44], [-6.957, -11.73, 23.501], [-9.699, -11.694, 23.26], [-5.543, -9.344, 23.292], [-9.715, -6.972, 23.282], [-5.547, -4.61, 23.261], [-1.374, -2.247, 23.306]]}}, {"contact_face": "(101)", "contact_strains_percent": [3.2, -5.5], "area_angstrom2": 98.6, "formula": "B40In49Mo81P53", "electron_barrier_eV": 0.43, "hole_barrier_eV": 0.9, "interface_energy_J_per_m2": 1.49, "rough_electron_barriers_at_the_semiconductors_upper_and_lower_faces_from_the_field_in_its_middle_eV": [0.51, 0.35], "k_mesh": [4, 2, 1], "largest_force_eV_per_angstrom": 0.091, "relaxation_settled": true, "thickest_mixed_layer_angstrom": 0.4, "contact_atoms": 121, "contact_atoms_over_3.6_angstrom_from_the_semiconductors": 72, "structure_from_the_learned_potential": {"lattice_angstrom": [[4.174, 5.904, 0.0], [-12.523, 5.904, 0.0], [-0.79, 2.756, 40.929]], "species": ["Mo", "Mo", "Mo", "Mo", "Mo", "B", "Mo", "B", "Mo", "Mo", "B", "B", "B", "Mo", "Mo", "B", "Mo", "B", "B", "Mo", "B", "B", "Mo", "Mo", "Mo", "Mo", "Mo", "Mo", "Mo", "Mo", "P", "P", "P", "Mo", "In", "P", "In", "P", "In", "P", "P", "In", "In", "P", "In", "P", "P", "In", "In", "In", "P", "In", "In", "In", "In", "P", "P", "P", "P", "In", "In", "In", "In", "P", "P", "P", "P", "In", "In", "In", "In", "P", "P", "P", "P", "In", "In", "In", "In", "P", "P", "P", "P", "In", "In", "In", "In", "P", "P", "P", "P", "In", "In", "In", "In", "P", "P", "P", "P", "P", "In", "P", "In", "In", "P", "P", "In", "P", "In", "In", "P", "P", "In", "In", "P", "In", "P", "P", "P", "In", "In", "In", "P", "In", "In", "In", "In", "P", "P", "P", "P", "P", "P", "Mo", "Mo", "Mo", "Mo", "Mo", "Mo", "B", "Mo", "B", "B", "B", "Mo", "Mo", "Mo", "B", "Mo", "Mo", "B", "B", "Mo", "Mo", "Mo", "B", "B", "B", "Mo", "Mo", "Mo", "Mo", "Mo", "Mo", "Mo", "Mo", "Mo", "Mo", "B", "B", "B", "B", "B", "Mo", "Mo", "Mo", "Mo", "Mo", "Mo", "Mo", "Mo", "Mo", "Mo", "B", "B", "B", "B", "B", "Mo", "Mo", "Mo", "Mo", "Mo", "Mo", "Mo", "Mo", "Mo", "Mo", "B", "B", "B", "B", "B", "Mo", "Mo", "Mo", "Mo", "Mo", "Mo", "Mo", "Mo", "Mo", "Mo", "B", "B", "B", "B", "B", "Mo", "Mo", "Mo", "Mo", "Mo"], "cartesian_positions_angstrom": [[-5.154, 6.991, -14.458], [-0.961, 3.426, -14.436], [-0.963, 8.145, -14.443], [-9.318, 5.793, -14.414], [3.215, 4.608, -14.398], [-2.911, 7.103, -13.947], [-3.558, 4.663, -13.932], [-7.1, 5.941, -13.928], [0.631, 1.138, -13.876], [-7.709, 8.262, -13.874], [-7.073, 10.64, -13.886], [-2.926, 2.37, -13.883], [1.273, 3.563, -13.868], [-3.548, 9.448, -13.811], [0.666, 5.878, -13.777], [-2.147, 8.081, -12.575], [-1.578, 5.734, -12.563], [-2.171, 3.424, -12.534], [-6.333, 6.95, -12.504], [-5.778, 4.732, -12.494], [2.054, 4.528, -12.475], [-10.498, 5.758, -12.482], [-1.552, 1.21, -12.457], [-5.715, 9.38, -12.435], [-9.918, 8.178, -12.412], [-4.086, 7.024, -12.024], [0.052, 3.411, -11.932], [-8.278, 5.859, -11.892], [-4.178, 2.447, -11.871], [-8.246, 10.606, -11.864], [-3.495, 4.708, -11.419], [-7.611, 8.12, -11.358], [-11.795, 6.942, -11.35], [-3.127, 9.31, -10.884], [0.841, 5.869, -10.721], [-1.914, 7.261, -10.688], [-2.199, 2.62, -9.649], [-8.642, 4.904, -9.63], [-10.361, 8.592, -9.375], [-8.563, 10.375, -9.334], [-0.055, 4.072, -9.226], [-6.346, 9.128, -9.17], [-5.151, 3.848, -9.104], [-2.07, 7.541, -7.438], [-4.063, 5.889, -7.37], [-6.18, 7.393, -7.323], [-2.158, 1.476, -7.313], [4.091, 5.928, -7.279], [-8.292, 5.935, -7.29], [-0.118, 5.941, -7.254], [-10.456, 7.281, -7.218], [-6.262, 8.855, -5.218], [-6.262, 2.952, -5.218], [-10.436, 8.855, -5.218], [-2.087, 2.952, -5.218], [-8.349, 4.428, -5.218], [-4.174, 4.428, -5.218], [-8.349, 10.331, -5.218], [0.0, 4.428, -5.218], [-8.349, 5.904, -3.131], [-4.174, 5.904, -3.131], [-12.524, 5.904, -3.131], [0.0, 5.904, -3.131], [-6.262, 7.38, -3.131], [-2.087, 7.38, -3.131], [-10.436, 7.38, -3.131], [-2.087, 1.476, -3.131], [-6.262, 8.855, -1.044], [-6.262, 2.952, -1.044], [-10.436, 8.855, -1.044], [-2.087, 2.952, -1.044], [-8.349, 4.428, -1.044], [-4.174, 4.428, -1.044], [-8.349, 10.331, -1.044], [0.0, 4.428, -1.044], [-8.349, 5.904, 1.044], [-4.174, 5.904, 1.044], [-12.524, 5.904, 1.044], [0.0, 5.904, 1.044], [-6.262, 7.38, 1.044], [-2.087, 7.38, 1.044], [-10.436, 7.38, 1.044], [-2.087, 1.476, 1.044], [-6.262, 8.855, 3.131], [-6.262, 2.952, 3.131], [-10.436, 8.855, 3.131], [-2.087, 2.952, 3.131], [-8.349, 4.428, 3.131], [-4.174, 4.428, 3.131], [-8.349, 10.331, 3.131], [0.0, 4.428, 3.131], [-8.349, 5.904, 5.218], [-4.174, 5.904, 5.218], [-12.524, 5.904, 5.218], [0.0, 5.904, 5.218], [-6.262, 7.38, 5.218], [-2.087, 7.38, 5.218], [-10.436, 7.38, 5.218], [-2.087, 1.476, 5.218], [-4.134, 4.371, 7.241], [-6.312, 8.905, 7.253], [-8.363, 4.41, 7.279], [-2.081, 8.864, 7.287], [-10.446, 8.853, 7.319], [0.004, 4.434, 7.334], [-8.389, 10.384, 7.364], [-2.05, 2.896, 7.369], [-6.272, 7.31, 9.213], [-4.137, 5.93, 9.231], [-8.364, 5.851, 9.38], [-2.066, 7.41, 9.365], [-10.442, 7.383, 9.43], [0.002, 5.873, 9.46], [-8.356, 11.813, 9.526], [-2.1, 1.508, 9.579], [-6.109, 8.678, 11.332], [-4.232, 4.664, 11.41], [-8.332, 4.448, 11.535], [-8.214, 10.152, 11.538], [-1.933, 8.768, 11.586], [-2.135, 3.15, 11.622], [-10.375, 8.754, 11.636], [0.052, 4.495, 11.657], [-5.201, 6.561, 13.021], [-9.548, 6.264, 13.091], [-0.803, 6.517, 13.26], [-7.58, 10.326, 14.07], [-2.627, 2.297, 14.134], [-0.881, 0.698, 14.226], [-5.03, 3.982, 14.368], [-3.43, 7.089, 14.948], [0.764, 3.607, 14.96], [-7.732, 5.854, 15.003], [1.275, 5.955, 15.527], [-11.278, 7.058, 15.552], [-2.912, 4.48, 15.546], [-7.052, 3.464, 15.642], [-7.073, 8.129, 15.654], [-5.414, 5.868, 16.001], [-0.626, 4.704, 16.107], [-9.616, 4.606, 16.099], [-4.833, 8.279, 16.125], [3.505, 5.895, 16.13], [-9.027, 7.076, 16.135], [-1.223, 2.374, 16.129], [-1.251, 6.909, 16.142], [-9.566, 9.312, 16.158], [-4.832, 3.444, 16.228], [-7.625, 10.521, 17.426], [-3.449, 2.222, 17.477], [0.105, 1.013, 17.515], [-4.085, 4.553, 17.515], [-3.46, 6.944, 17.505], [-7.63, 5.771, 17.524], [0.751, 3.446, 17.53], [0.098, 5.738, 17.552], [-4.103, 9.268, 17.57], [-8.261, 8.079, 17.576], [2.325, 5.9, 18.038], [-1.85, 4.672, 18.054], [-10.204, 7.034, 18.058], [-6.031, 8.225, 18.064], [-6.034, 3.504, 18.074], [-1.115, 7.047, 19.213], [-1.1, 2.333, 19.191], [-9.465, 4.692, 19.193], [-5.289, 5.866, 19.186], [-9.464, 9.425, 19.2], [-7.233, 4.848, 19.734], [-3.056, 6.022, 19.723], [1.123, 2.495, 19.734], [-7.234, 9.572, 19.704], [1.123, 7.214, 19.722], [-3.681, 8.339, 19.81], [-3.674, 3.619, 19.794], [-12.027, 5.979, 19.788], [-7.856, 7.168, 19.805], [0.498, 4.819, 19.817], [-5.872, 3.551, 21.116], [-1.703, 4.727, 21.117], [-10.054, 7.094, 21.112], [-5.88, 8.275, 21.115], [2.48, 5.919, 21.114], [-6.488, 5.867, 21.181], [-2.314, 7.045, 21.189], [1.862, 3.511, 21.186], [-6.49, 10.595, 21.18], [-2.31, 2.328, 21.182], [-8.435, 4.848, 21.711], [-4.261, 6.026, 21.708], [-0.084, 2.491, 21.716], [-8.432, 9.576, 21.708], [-0.08, 7.212, 21.717], [-3.519, 8.381, 22.846], [-3.52, 3.659, 22.855], [-11.871, 6.024, 22.848], [-7.7, 7.202, 22.843], [0.656, 4.844, 22.858], [-9.646, 6.189, 23.378], [-5.47, 7.363, 23.37], [-1.293, 3.822, 23.386], [2.878, 5.009, 23.385], [-5.461, 2.637, 23.381], [-6.083, 9.685, 23.439], [-6.085, 4.951, 23.444], [-1.911, 1.42, 23.455], [-10.254, 8.507, 23.444], [-1.897, 6.142, 23.445], [-8.284, 4.895, 24.756], [-4.1, 6.053, 24.733], [0.07, 2.521, 24.753], [-8.283, 9.616, 24.755], [0.072, 7.257, 24.79], [-8.9, 7.213, 24.842], [-4.726, 8.382, 24.819], [-0.549, 4.836, 24.836], [3.624, 6.029, 24.838], [-4.72, 3.659, 24.856], [-10.838, 6.197, 25.377], [-6.671, 7.357, 25.356], [-2.484, 3.814, 25.382], [1.683, 5.009, 25.385], [-2.49, 8.538, 25.36]]}, "structure_relaxed_in_r2scan": {"lattice_angstrom": [[4.174, 5.904, 0.0], [-12.523, 5.904, 0.0], [-0.754, 2.697, 40.957]], "species": ["Mo", "Mo", "Mo", "Mo", "Mo", "B", "Mo", "B", "Mo", "Mo", "B", "B", "B", "Mo", "Mo", "B", "Mo", "B", "B", "Mo", "B", "B", "Mo", "Mo", "Mo", "Mo", "Mo", "Mo", "Mo", "Mo", "P", "P", "P", "Mo", "In", "P", "In", "P", "In", "P", "P", "In", "In", "P", "In", "P", "P", "In", "In", "In", "P", "In", "In", "In", "In", "P", "P", "P", "P", "In", "In", "In", "In", "P", "P", "P", "P", "In", "In", "In", "In", "P", "P", "P", "P", "In", "In", "In", "In", "P", "P", "P", "P", "In", "In", "In", "In", "P", "P", "P", "P", "In", "In", "In", "In", "P", "P", "P", "P", "P", "In", "P", "In", "In", "P", "P", "In", "P", "In", "In", "P", "P", "In", "In", "P", "In", "P", "P", "P", "In", "In", "In", "P", "In", "In", "In", "In", "P", "P", "P", "P", "P", "P", "Mo", "Mo", "Mo", "Mo", "Mo", "Mo", "B", "Mo", "B", "B", "B", "Mo", "Mo", "Mo", "B", "Mo", "Mo", "B", "B", "Mo", "Mo", "Mo", "B", "B", "B", "Mo", "Mo", "Mo", "Mo", "Mo", "Mo", "Mo", "Mo", "Mo", "Mo", "B", "B", "B", "B", "B", "Mo", "Mo", "Mo", "Mo", "Mo", "Mo", "Mo", "Mo", "Mo", "Mo", "B", "B", "B", "B", "B", "Mo", "Mo", "Mo", "Mo", "Mo", "Mo", "Mo", "Mo", "Mo", "Mo", "B", "B", "B", "B", "B", "Mo", "Mo", "Mo", "Mo", "Mo", "Mo", "Mo", "Mo", "Mo", "Mo", "B", "B", "B", "B", "B", "Mo", "Mo", "Mo", "Mo", "Mo"], "cartesian_positions_angstrom": [[-5.187, 7.01, -14.498], [-0.993, 3.42, -14.456], [-0.988, 8.143, -14.481], [-9.36, 5.799, -14.414], [3.171, 4.626, -14.402], [-2.936, 7.12, -13.978], [-3.555, 4.682, -13.942], [-7.116, 5.963, -13.972], [0.611, 1.121, -13.876], [-7.744, 8.248, -13.894], [-7.1, 10.635, -13.925], [-2.952, 2.394, -13.903], [1.234, 3.58, -13.884], [-3.554, 9.446, -13.871], [0.637, 5.885, -13.808], [-2.164, 8.107, -12.603], [-1.615, 5.743, -12.546], [-2.188, 3.427, -12.52], [-6.352, 6.959, -12.522], [-5.812, 4.719, -12.522], [2.02, 4.544, -12.477], [-10.505, 5.749, -12.445], [-1.575, 1.196, -12.484], [-5.752, 9.368, -12.476], [-9.963, 8.197, -12.415], [-4.12, 7.018, -12.085], [0.037, 3.441, -11.942], [-8.282, 5.846, -11.936], [-4.204, 2.459, -11.897], [-8.261, 10.623, -11.889], [-3.535, 4.717, -11.373], [-7.653, 8.124, -11.366], [-11.827, 6.964, -11.327], [-3.192, 9.323, -10.938], [0.796, 5.915, -10.738], [-2.012, 7.253, -10.674], [-2.258, 2.675, -9.638], [-8.609, 4.965, -9.595], [-10.364, 8.599, -9.397], [-8.528, 10.363, -9.366], [-0.051, 4.091, -9.248], [-6.281, 9.106, -9.233], [-5.299, 3.767, -9.031], [-2.052, 7.505, -7.42], [-4.077, 5.862, -7.393], [-6.165, 7.406, -7.327], [-2.131, 1.486, -7.327], [4.109, 5.911, -7.291], [-8.283, 5.973, -7.255], [-0.078, 5.942, -7.247], [-10.455, 7.294, -7.228], [-6.262, 8.855, -5.218], [-6.262, 2.952, -5.218], [-10.436, 8.855, -5.218], [-2.087, 2.952, -5.218], [-8.349, 4.428, -5.218], [-4.174, 4.428, -5.218], [-8.349, 10.331, -5.218], [0.0, 4.428, -5.218], [-8.349, 5.904, -3.131], [-4.174, 5.904, -3.131], [-12.524, 5.904, -3.131], [0.0, 5.904, -3.131], [-6.262, 7.38, -3.131], [-2.087, 7.38, -3.131], [-10.436, 7.38, -3.131], [-2.087, 1.476, -3.131], [-6.262, 8.855, -1.044], [-6.262, 2.952, -1.044], [-10.436, 8.855, -1.044], [-2.087, 2.952, -1.044], [-8.349, 4.428, -1.044], [-4.174, 4.428, -1.044], [-8.349, 10.331, -1.044], [0.0, 4.428, -1.044], [-8.349, 5.904, 1.044], [-4.174, 5.904, 1.044], [-12.524, 5.904, 1.044], [0.0, 5.904, 1.044], [-6.262, 7.38, 1.044], [-2.087, 7.38, 1.044], [-10.436, 7.38, 1.044], [-2.087, 1.476, 1.044], [-6.262, 8.855, 3.131], [-6.262, 2.952, 3.131], [-10.436, 8.855, 3.131], [-2.087, 2.952, 3.131], [-8.349, 4.428, 3.131], [-4.174, 4.428, 3.131], [-8.349, 10.331, 3.131], [0.0, 4.428, 3.131], [-8.349, 5.904, 5.218], [-4.174, 5.904, 5.218], [-12.524, 5.904, 5.218], [0.0, 5.904, 5.218], [-6.262, 7.38, 5.218], [-2.087, 7.38, 5.218], [-10.436, 7.38, 5.218], [-2.087, 1.476, 5.218], [-4.139, 4.378, 7.257], [-6.302, 8.91, 7.242], [-8.353, 4.412, 7.278], [-2.079, 8.853, 7.297], [-10.441, 8.86, 7.31], [-0.0, 4.436, 7.338], [-8.383, 10.387, 7.361], [-2.058, 2.897, 7.369], [-6.266, 7.311, 9.185], [-4.146, 5.906, 9.276], [-8.352, 5.847, 9.386], [-2.08, 7.403, 9.378], [-10.434, 7.383, 9.399], [-0.01, 5.865, 9.474], [-8.349, 11.824, 9.52], [-2.109, 1.505, 9.57], [-6.108, 8.717, 11.27], [-4.241, 4.666, 11.492], [-8.324, 4.463, 11.545], [-8.207, 10.173, 11.541], [-1.961, 8.772, 11.598], [-2.133, 3.156, 11.597], [-10.359, 8.759, 11.589], [0.059, 4.489, 11.683], [-5.243, 6.649, 13.024], [-9.55, 6.3, 13.072], [-0.803, 6.51, 13.253], [-7.567, 10.312, 14.044], [-2.627, 2.263, 14.116], [-0.893, 0.706, 14.209], [-5.009, 3.989, 14.366], [-3.427, 7.123, 14.909], [0.758, 3.609, 14.97], [-7.728, 5.87, 14.963], [1.275, 5.945, 15.57], [-11.28, 7.072, 15.57], [-2.908, 4.558, 15.605], [-7.056, 3.491, 15.654], [-7.096, 8.142, 15.681], [-5.406, 5.89, 15.978], [-0.636, 4.736, 16.098], [-9.621, 4.647, 16.082], [-4.842, 8.293, 16.089], [3.488, 5.89, 16.136], [-9.052, 7.084, 16.12], [-1.228, 2.393, 16.114], [-1.25, 6.937, 16.156], [-9.553, 9.348, 16.18], [-4.825, 3.464, 16.238], [-7.625, 10.552, 17.448], [-3.445, 2.253, 17.508], [0.096, 1.034, 17.529], [-4.081, 4.578, 17.528], [-3.47, 6.992, 17.51], [-7.646, 5.792, 17.514], [0.745, 3.484, 17.526], [0.098, 5.762, 17.574], [-4.114, 9.31, 17.576], [-8.265, 8.082, 17.591], [2.331, 5.92, 18.062], [-1.844, 4.71, 18.078], [-10.216, 7.07, 18.067], [-6.032, 8.261, 18.077], [-6.032, 3.52, 18.09], [-1.117, 7.058, 19.215], [-1.104, 2.342, 19.203], [-9.469, 4.704, 19.206], [-5.29, 5.866, 19.175], [-9.47, 9.422, 19.211], [-7.238, 4.861, 19.739], [-3.059, 6.023, 19.728], [1.11, 2.493, 19.742], [-7.237, 9.58, 19.715], [1.124, 7.202, 19.739], [-3.66, 8.336, 19.808], [-3.653, 3.617, 19.804], [-12.011, 5.982, 19.801], [-7.845, 7.173, 19.812], [0.512, 4.803, 19.826], [-5.884, 3.576, 21.133], [-1.715, 4.749, 21.143], [-10.075, 7.108, 21.136], [-5.89, 8.29, 21.127], [2.468, 5.938, 21.14], [-6.479, 5.888, 21.191], [-2.304, 7.062, 21.205], [1.867, 3.517, 21.209], [-6.484, 10.601, 21.197], [-2.302, 2.339, 21.202], [-8.426, 4.856, 21.716], [-4.252, 6.037, 21.712], [-0.082, 2.498, 21.731], [-8.43, 9.573, 21.714], [-0.075, 7.217, 21.719], [-3.518, 8.364, 22.854], [-3.52, 3.644, 22.866], [-11.876, 6.002, 22.862], [-7.704, 7.188, 22.86], [0.655, 4.825, 22.865], [-9.65, 6.16, 23.377], [-5.468, 7.327, 23.365], [-1.298, 3.798, 23.39], [2.87, 4.986, 23.39], [-5.457, 2.602, 23.38], [-6.066, 9.64, 23.426], [-6.068, 4.911, 23.429], [-1.899, 1.381, 23.456], [-10.237, 8.478, 23.458], [-1.872, 6.114, 23.45], [-8.292, 4.882, 24.76], [-4.109, 6.032, 24.746], [0.059, 2.511, 24.772], [-8.298, 9.604, 24.761], [0.065, 7.243, 24.814], [-8.894, 7.19, 24.856], [-4.712, 8.36, 24.828], [-0.532, 4.815, 24.848], [3.631, 6.009, 24.851], [-4.712, 3.632, 24.856], [-10.83, 6.164, 25.382], [-6.659, 7.337, 25.358], [-2.479, 3.798, 25.388], [1.687, 4.983, 25.409], [-2.481, 8.499, 25.37]]}}], "notes_on_the_results": {"notes": ["in cells 1 and 4 the two interfaces together are rich in the semiconductor's anions, as the search could choose among a face's endings and add atoms; a real contact with fewer to draw on could have another barrier", "the chemical potentials given are in the middle of the range that the two crystals allow; the search could add or remove atoms at those, as if from a reservoir, and the interface energy includes what that gained; had the two crystals been their only source, with pure elements left over, the same cells would give about 1.7 J/m², or less if those elements reacted in turn"]}, "run_times": ["structure search with the learned potential PET-MAD, 7 runs (190 to 223 atoms): 980 to 1,726 s each on 16 vCPUs (AMD EPYC).", "r²SCAN relaxation in our DFT code, 3 runs (194 to 223 atoms): 351 to 674 s each on 16 vCPUs (AMD EPYC, Intel Xeon).", "r²SCAN single point in our DFT code (197 atoms): 1,668 s on 16 vCPUs (Intel Xeon).", "r²SCAN single point in our DFT code, 3 runs (194 to 223 atoms): 91 to 197 s each on 60 vCPUs (AMD EPYC).", "r²SCAN relaxation in our DFT code (216 atoms): 291 s on 60 vCPUs (AMD EPYC)."]}